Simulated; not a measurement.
{"formula": "InVF3", "space_group": "Pm-3m", "property": "lattice thermal conductivity", "of": {"temperature_K": 600}, "method": {"name": "the phonons' Boltzmann equation with three-phonon, four-phonon and isotope scattering but none by spins, and wave-like tunnelling between branches, on forces from r²SCAN+U", "program": "The DFT code, phono3py 4.13 and FourPhonon 1.3, with our own scripts for the force constants", "known_error": "In our tests near 300 K, some in PBEsol, crystals that were too anharmonic for this method or had imaginary modes came out at 0.3 to 4 times the measured value."}, "notes": ["The crystal is taken as perfectly ordered, and any mixing of its elements on one kind of site, as in a solid solution, would usually lower the conductivity, and greatly if their masses differ widely.", "The forces are those of the antiferromagnetic state that was calculated, at 0 K. Heat that the spins carry is left out, and so is their scattering of phonons. That scattering would lower the lattice's part, above all where the spins are disordered. In our test at 300 K, MnF₂, MnO and MnTe, and NiO and Fe₂O₃ with a U, came out at 0.7 to 1.4 times their measured conductivities, but Cr₂O₃ at 3.4 times.", "Wavevectors q are in the reciprocal axes of the conventional cell.", "The remaining notes are on the crystal's structure and ground state.", "In our tests on five chlorides and bromides, the gap in r²SCAN with a U was up to 1.5 eV too narrow. We have tested no fluoride, whose gap may be several eV too narrow.", "r²SCAN+U can choose the wrong magnetic order, or give one to a crystal that really has none."], "caution": "Some of these results are doubtful; see the notes after them.", "values": {"conductivity_W_per_m_K": null}, "structure": {"cell": {"a": 4.187}, "sites": [["In", "1a", 0, 0, 0], ["V", "1b", 0.5, 0.5, 0.5], ["F", "3c", 0, 0.5, 0.5]], "relaxed_in": "r²SCAN+U (U = 1 eV on V)", "starting_structure": "a calculated one from the Alexandria database"}, "ground_state": {"method": "r²SCAN+U", "program": "dft", "energy_above_hull_meV_per_atom": 61, "magnetic_order": "antiferromagnetic"}, "notes_on_the_results": {"notes": ["The conductivity isn't settled, since in displacements as large as thermal motion's at 600 K the cubic forces are 33.3% of the harmonic ones, and we trust force constants of the lattice at rest only up to 30%. The fitted force constants give no imaginary phonon.", "Its phonons' widths are on average 63.9% of their frequencies, counting none as over 100%, where we trust this perturbation theory only up to 8%. Without four-phonon scattering, whose calculated rates are unsure once they are so high, the mean width would be 15.7%. The solution itself came to 0.80 W/(m K), as a mean over directions. That and the figures below may be far off, and count as no values. In our tests, crystals that were too anharmonic mostly came out at 0.4 to 0.9 times their measured conductivities, but CuI at 4 times. The force constants were fitted to the forces in 46 randomly displaced supercells, with Born charges found by perturbation theory with PBEsol+U, on the crystal as relaxed in that, with a U of 2.4 eV on V.", "The heat capacity is 2.75 MJ/(m³ K). In displacements as large as classical thermal motion's, the cubic forces are 33% of the harmonic ones. The strongest bonds set that figure, which says little of a loosely held atom. Over all the modes, most of which carry little heat, the phonons' widths are on average 63.9% of their frequencies, and would be 15.7% without four-phonon scattering. Four-phonon collisions make 44% of the scattering of those that carry the heat.", "Half of the heat is carried by phonons below 221 cm⁻¹, and nine tenths below 289, in a spectrum that reaches 497 and whose widest gap runs from 328 to 404. Half is carried by free paths of over 0.43 nm, in modes that hold 5.7% of the heat capacity. Half is carried by phonons that are faster than 3.6 km/s, and half by those that live longer than 0.12 ps. These medians follow whichever modes still carry the heat, so more scattering can raise them.", "By frequency, 72% of the heat is carried below 250 cm⁻¹, and from there, in steps of 50 cm⁻¹, the shares are 21 and 4%, with 3% above 350. By branch, counted from the lowest at each wavevector, the first 6 carry 0, 1, 3, 2, 3 and 4%, and the other 9 together 87%.", "These are the 8 modes with the largest shares of the heat on this mesh of 2,197 wavevectors, each with its number of equivalent wavevectors, its frequency, speed and lifetime, and their joint share: branch 10 at q = (6/13, 5/13, 4/13), ×48, 242 cm⁻¹, 5.2 km/s, 0.16 ps, 2.2%; branch 10 at q = (6/13, 5/13, 3/13), ×48, 208 cm⁻¹, 5.7 km/s, 0.13 ps, 2.2%; branch 10 at q = (6/13, 4/13, 3/13), ×48, 210 cm⁻¹, 5.4 km/s, 0.13 ps, 2.0%; branch 11 at q = (6/13, 4/13, 3/13), ×48, 244 cm⁻¹, 5.0 km/s, 0.15 ps, 1.8%; branch 11 at q = (6/13, 4/13, 2/13), ×48, 245 cm⁻¹, 4.8 km/s, 0.14 ps, 1.7%; branch 11 at q = (5/13, 4/13, 3/13), ×48, 246 cm⁻¹, 4.8 km/s, 0.14 ps, 1.7%; branch 10 at q = (5/13, 4/13, 3/13), ×48, 212 cm⁻¹, 5.2 km/s, 0.12 ps, 1.6%; branch 11 at q = (6/13, 4/13, 1/13), ×48, 246 cm⁻¹, 4.8 km/s, 0.14 ps, 1.6%. The modes nearest Γ also stand for the longer waves that the mesh misses, so their shares, and those of the lowest frequencies, depend on the mesh. The four-phonon rates are sampled at random, so the lifetime and share of a mode that is scattered mostly that way can be far off.", "It would be 68% higher without four-phonon scattering, the same with one isotope of each element, and the same by relaxation times, which treat every collision as resisting the flow. Tunnelling between modes gives 67% of it, or 0.53 W/(m K), which is left out of the shares of the heat above. In grains of 100 nm, whose walls scatter every phonon, it is 0.80 W/(m K), or 100% as much. That includes 0.53 W/(m K) of tunnelling, which was calculated again with the walls' scattering added to the modes' widths. Of the heat in those grains, tunnelling aside, half is carried below 221 cm⁻¹ and nine tenths below 289, and the lowest three branches carry 4%. Tunnelling isn't calculated again for the mean values without four-phonon scattering and with one isotope of each element, but is held at 0.53 W/(m K).", "By the fitted force constants, the lowest optical mode at Γ is 29 cm⁻¹, with 46% of its kinetic energy on In, 41% on F and 13% on V; and the lowest mode of the waves that double the cell, at X, is 24 cm⁻¹, moving the atoms mostly across the wavevector, with 97% of its kinetic energy on In. Under 40 cm⁻¹ the fit can be off by tens of cm⁻¹, and can hide a weak instability. A mode can be low because its atoms are heavy, so these shares needn't show which atom is held most loosely.", "At 600 K its phonons are strongly damped. Heat then also shifts their frequencies, which is left out, and can change the value by a third or more.", "A separate calculation of its harmonic spectrum, by frozen waves, found no imaginary mode at its own wavevectors."]}, "run_times": {"this_property": ["Drawing of randomly displaced supercells: 1 s on 4 vCPUs (AMD EPYC).", "r²SCAN+U single point, 50 runs (spin-polarised): from 7 s (30 atoms, 18 k-points) to 29 s (50 atoms, 12 k-points) on 16 vCPUs, summing to 15 min.", "PBEsol+U single point (10 atoms, 4×4×4 k-mesh, spin-polarised): 6 s on 4 vCPUs (AMD EPYC).", "PBEsol+U relaxation, 2 runs (10 atoms, spin-polarised): 11 s (4×4×4 k-mesh, 5 steps) and 11 s (7×7×7 k-mesh, 2 steps) on 4 vCPUs (AMD EPYC).", "PBEsol+U single point with band energies, 3 runs (10 atoms, 7×7×7 k-mesh, spin-polarised): from 8 s (bands at 12 k-points) to 11 s (bands at 33 k-points) on 4 vCPUs (AMD EPYC), summing to 29 s.", "PBEsol+U DFPT permittivity and Born charges with their ground state (10 atoms, 6×6×6 k-mesh, further k-points of its own for the field's response, spin-polarised): 16 s on 16 vCPUs (AMD EPYC).", "phono3py and FourPhonon, phonon Boltzmann transport with three-phonon scattering and randomly sampled four-phonon processes, after a fit of force constants to given forces (5 atoms, 2,197 three-phonon q-points): 77 s on 16 vCPUs (AMD EPYC).", "Together these used 4.4 vCPU-hours."]}}